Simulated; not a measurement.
{"formula": "Sr6Pd3Au", "space_group": "P2_1/m", "property": "orbital make-up of the electronic states", "method": {"name": "r²SCAN, with Löwdin's projections of the states", "program": "our DFT code", "known_error": "In our tests on 61 crystals, our DFT code and VASP agreed within 0.05 eV on a centre and 1 point on a share nine times in ten, but another choice of orbitals often changes a share by 10 to 60% of itself, and typically moves a centre by 0.1 eV, or by 0.3 for an early metal's d and 0.7 for a metal's p."}, "notes": ["Our DFT code projects the states on free atoms' orbitals, made orthogonal by Löwdin's method, and our own script averages over energy, so counts and shares are approximate.", "A shell's centre is the mean energy of the middle 80% of its filled states, over all its element's atoms, and its marks are the means around their 10% and 90% points. Its count includes its share of the bonds, so a formally empty shell has one too.", "Energies are from the Fermi level, and states are counted down to −12 eV. A shell may have gaps between its marks, so its centre is a mean and needn't be a level. Weight in a distant band can pull a mark far out, and the centre too.", "Densities of states are of both spins, and are converged to about 5%, except beside narrow peaks and in dips. Those at the Fermi level are averaged over about 0.1 eV, so beside a steep edge they take in its tail.", "The rest of the states lies in shells that aren't named, such as most elements' outer s, or in no orbital, as between the atoms. Most metals' empty p shells aren't projected on, so their neighbours' counts and shares take in part of that weight.", "The empty d shell of Sr is projected on for the shares, and not for the counts.", "The d shell of Sr is wide enough to take in part of the neighbours' states, so its weight at the Fermi level can be too high.", "These states are calculated without spin–orbit coupling, which would split Au 5d."], "structure": {"cell": {"a": 11.142, "b": 4.305, "c": 15.119, "beta": 110.1}, "sites": [["Sr", "2e", 0.0124, 0.25, 0.1146], ["Sr", "2e", 0.2519, 0.25, 0.8178], ["Sr", "2e", 0.336, 0.25, 0.5961], ["Sr", "2e", 0.3506, 0.25, 0.3282], ["Sr", "2e", 0.6321, 0.25, 0.9135], ["Sr", "2e", 0.9376, 0.25, 0.5926], ["Pd", "2e", 0.1743, 0.25, 0.9898], ["Pd", "2e", 0.5875, 0.25, 0.5242], ["Pd", "2e", 0.8405, 0.25, 0.3495], ["Au", "2e", 0.5706, 0.25, 0.2334]], "relaxed_in": "r²SCAN", "starting_structure": "a calculated one from the Alexandria database"}, "values": {"filled_shells": {"Pd 4d": {"electrons_per_atom": 9.7, "centre_eV": -2.71, "lower_mark_eV": -3.2, "upper_mark_eV": -2.1}, "Au 5d": {"electrons_per_atom": 9.9, "centre_eV": -4.68, "lower_mark_eV": -4.8, "upper_mark_eV": -4.3}}, "states_at_the_fermi_level_per_eV_per_atom": 0.47, "mean_states_per_eV_per_atom_in_ranges_from_the_fermi_level": {"−1.5 to 0 eV": 0.4, "−0.3 to 0 eV": 0.44, "0 to 0.3 eV": 0.46, "0 to 1.5 eV": 0.76}, "shares_at_the_fermi_level_percent": {"Sr 4d": 61, "Pd 4d": 4, "Au 5d": 1, "the rest": 34}, "states_at_the_fermi_level_per_eV_per_atom_of_its_element": {"Sr 4d": 0.48, "Pd 4d": 0.069, "Au 5d": 0.03}}, "ground_state": {"method": "r²SCAN", "program": "our DFT code", "energy_above_hull_meV_per_atom": 55, "magnetic_order": "none"}, "notes_on_the_results": {"notes": ["Within 1.5 eV of the Fermi level the density of states, per eV and atom and averaged over about 0.1 eV, is highest (1.12) at the upper end of that range. Within 1.5 eV of the Fermi level it is lowest (0.22) at −1.30 eV."]}, "run_times": {"this_property": ["Our DFT code, r²SCAN single point with density of states, 2 runs (20 atoms, 96 k-points, 525-point k-mesh for the density of states): 3.7 to 4.2 min each on 16 vCPUs (Intel Xeon).", "Of these, the runs added for the analysis of the shells (methods run: r²SCAN) used 59 vCPU-minutes.", "Of these, the runs added for the analysis of the Fermi level (methods run: r²SCAN) used 67 vCPU-minutes.", "A calculation may also rest on runs that weren't added for it."]}}